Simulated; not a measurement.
{"formula": "LiMg2HgF8", "space_group": "Cmmm", "property": "band gap", "method": {"name": "HSE06, without phonons or spin–orbit coupling, but for the values that name the coupling", "program": "dft", "known_error": "We have no test on such magnets, and in our tests on 44 magnetic insulators of 3d metals HSE06 missed the measured gap by 0.7 eV on average."}, "notes": ["Whether the gap is direct is judged in the zone of the magnetic cell, which is twice as large as the crystal's primitive cell and folds its bands.", "That is with the moments along c, and is only an estimate, since a magnet's band edges may be other states in the two methods.", "The remaining notes are on the crystal's structure and ground state.", "r²SCAN can choose the wrong magnetic order, or give one to a crystal that really has none."], "structure": {"cell": {"a": 6.766, "b": 7.073, "c": 6.101}, "sites": [["Li", "2a", 0, 0, 0], ["Mg", "4l", 0, 0.5, 0.2407], ["Hg", "2d", 0, 0, 0.5], ["F", "4i", 0, 0.315, 0], ["F", "4j", 0, 0.3283, 0.5], ["F", "8o", 0.2004, 0, 0.2382]], "relaxed_in": "r²SCAN", "starting_structure": "a calculated one from the Alexandria database"}, "values": {"band_gap_eV": 1.7, "gap_type": "indirect", "least_direct_gap_eV": 1.74, "band_gap_with_spin_orbit_eV": 1.72, "sizes_of_the_largest_moments_within_atomic_spheres_μB": {"Hg": 0.36, "F": 0.16}}, "ground_state": {"method": "r²SCAN", "program": "dft", "energy_above_hull_meV_per_atom": 58, "band_gap_eV": 0.49, "band_gap_with_spin_orbit_eV": 0.51, "magnetic_order": "antiferromagnetic"}, "notes_on_the_results": {"notes": ["The gap with spin–orbit coupling is HSE06's, plus the 0.02 eV that the coupling adds to the gap in r²SCAN on this structure."]}, "run_times": {"this_property": ["HSE06 single point with band energies (24 atoms, 30 k-points, bands at 8 k-points, spin-polarised): 82 s on 16 vCPUs (Intel Xeon)."]}}